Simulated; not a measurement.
{"formula": "Cd4BeS5", "space_group": "I-4", "property": "point defect", "of": {"defect": "S vacancy", "site": ["S", "2c", 0, 0.5, 0.25]}, "method": {"name": "DD-RSH-CAM supercell at one k-point, with the atoms held where r²SCAN left them after a search in PBEsol, and corrected for its size", "program": "VASP 6.6.1, with our DFT code for the band gap and the permittivities, and pydefect 0.10.1 for the correction", "known_error": "Seven anion vacancies' levels were 0.2 eV from measured ones on average."}, "notes": ["The remaining notes are on the crystal's structure and ground state.", "The gap in r²SCAN is typically 20 to 30% too narrow, by our tests."], "structure": {"cell": {"a": 8.922, "c": 5.691}, "sites": [["Cd", "8g", 0.1045, 0.2902, 0.4999], ["Be", "2a", 0, 0, 0], ["S", "2c", 0, 0.5, 0.25], ["S", "8g", 0.0837, 0.8217, 0.786]], "relaxed_in": "r²SCAN", "starting_structure": "a calculated one, made by putting other elements into a structure from the Materials Project or the Crystallography Open Database and relaxing it with the learned potential PET-OMat"}, "values": {"host_band_gap_eV": 3.14, "stable_charges": [2, 0], "transition_levels": [{"charges": "+2/0", "above_valence_band_eV": 1.76, "below_conduction_band_eV": 1.38}]}, "ground_state": {"method": "r²SCAN", "program": "our DFT code", "energy_above_hull_meV_per_atom": 25, "magnetic_order": "none"}, "notes_on_the_results": {"notes": ["Charges from +2 to −2 were calculated, in a supercell of 50 atoms whose images lie 10.6 Å apart. There, at one mean-value k-point, away from Γ, VASP relaxed 14 defect structures with PBEsol, and then, with r²SCAN, the best at each charge that the defect held. A relaxation stops, often at its first step in the second functional, once it is predicted to gain under 4 meV more in the first or 8 meV in the second, and that gain is counted. One that runs out of steps may have up to 50 meV left. The size correction (after Kumagai and Oba) uses a static permittivity of 9.1. Of two sites it is on the one that is lowest at a charge of +2, by 0.01 eV in PBEsol. Its other charges were started only there, and on another site its levels may differ.", "VASP then ran DD-RSH-CAM on five of the defect's structures and on the perfect cell, with the atoms held. Those are the states that were stable in r²SCAN or might become so, and the hybrid hasn't tested any other charge. The valence-band top is the perfect cell's highest level, moved by r²SCAN's step from its k-point to the true top, and the gap of 3.1 eV is DD-RSH-CAM's by our DFT code. DD-RSH-CAM's share of exact exchange falls from 100% at short range to 18% at long range, which is the inverse of the crystal's electronic permittivity, and is half way between at 0.4 Å.", "As the Fermi level rises through the gap, the defect's charge goes from +2 to 0. (+2/0) lies 1.76 eV above the valence-band top and 1.38 eV below the conduction-band bottom. It takes more than one electron at once (negative U), and there the charge +1 lies 0.37 eV higher. No negative state was found to be stable in the gap (though the crossing (0/−1) lies only 0.13 eV inside the conduction band).", "Counting from the valence-band top, the study from r²SCAN's energies, in HSE06's gap of 2.6 eV, has (+2/0) at 1.25 eV. That puts (+2/0) 1.35 eV below HSE06's conduction-band bottom.", "At a charge of +2, its 4 nearest Cd (at first 2.53 Å away) move about 0.5 Å outwards. At a charge of 0, its 4 nearest Cd (at first 2.53 Å away) move by 0.1 to 0.6 Å inwards."]}, "run_times": {"this_property": ["Our DFT code, r²SCAN DFPT permittivity and Born charges with their ground state (10 atoms, 81 k-points, further k-points of its own for the field's response): 29 s on 16 vCPUs (AMD EPYC).", "Our DFT code, RPA@r²SCAN dielectric matrix at one q-point with its ground state (10 atoms, 3 k-points, 945 empty bands, 150 eV screening cutoff): 23 s on 16 vCPUs (AMD EPYC).", "Our DFT code, DD-RSH-CAM single point (10 atoms, 45 k-points): 37 s on 16 vCPUs (AMD EPYC).", "Our DFT code, r²SCAN single point (10 atoms, 45 k-points): 7 s on 4 vCPUs (Intel Xeon 6975P-C).", "Our DFT code, HSE06 single point (10 atoms, 45 k-points): 35 s on 16 vCPUs (AMD EPYC).", "Our DFT code, r²SCAN single point with band energies (10 atoms, 5×5×5 k-mesh, bands at 4 k-points): 13 s on 4 vCPUs (AMD EPYC).", "Our DFT code, r²SCAN DFPT Γ-point phonons, permittivity and Born charges with their ground state (10 atoms, 81 k-points, further k-points of its own for the field's response): 49 s on 16 vCPUs (AMD EPYC).", "pydefect, finite-size charge corrections, 19 runs: 2 to 3 s each on 4 vCPUs, summing to 43 s.", "Its runs, timed or not, include those on the perfect crystal, and the semilocal search for the defect's structures."]}}